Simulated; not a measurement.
{"formula": "EuYbSi4N7", "space_group": "P6_3mc", "property": "relaxed structure and formation energy", "method": {"name": "r²SCAN", "program": "dft", "known_error": "On compounds other than oxides and halides in our tests, it missed measured formation enthalpies by 0.06 eV per atom and volumes by 1.6% on average."}, "notes": ["A learned potential took the relaxation's first steps, and DFT finished it. No distortion of lower symmetry was looked for, except any that an order of spins or orbitals brings, so the crystal may be unstable against one.", "The hull is built from a list of measured and predicted phases of these elements, in the same method. Most of those were relaxed by a learned potential and then loosely by DFT, which in a few left the potential's cell as it was.", "The states at the Fermi level are averaged over about 0.1 eV.", "A label such as Si1 counts that element's sites, in the structure's order.", "Our list of phases has no other structure of this formula, so none was compared.", "r²SCAN can make the volume of a compound of divalent Eu 5% too small. r²SCAN binds trivalent Yb too weakly, by about 0.6 eV for each Yb atom beyond its usual error, and divalent YbCl₂ by 0.4, in our tests against measurement. It also puts Yb's filled 4f levels too high, which narrows the gap of a compound of divalent Yb or closes it.", "r²SCAN can give a metal moments that are too large, or that the real one lacks, and can choose the wrong order."], "caution": "Some of these results are doubtful; see the notes after them.", "structure": {"cell": {"a": 5.978, "c": 9.774}, "sites": [["Eu", "2b", "1/3", "2/3", 0], ["Yb", "2b", "1/3", "2/3", 0.3654], ["Si", "2a", 0, 0, 0.44], ["Si", "6c", 0.1735, 0.8265, 0.6742], ["N", "2a", 0, 0, 0.2497], ["N", "6c", 0.1534, 0.8466, 0.5008], ["N", "6c", 0.4897, 0.5103, 0.7257]], "relaxed_in": "r²SCAN", "before_relaxation": {"source": "a measured one from the Crystallography Open Database", "space_group": "P6_3mc", "cell": {"a": 5.982, "c": 9.745}, "sites": [["Eu", "2b", "1/3", "2/3", 0], ["Yb", "2b", "1/3", "2/3", 0.3709], ["Si", "2a", 0, 0, 0.4467], ["Si", "6c", 0.1736, 0.8264, 0.6805], ["N", "2a", 0, 0, 0.2554], ["N", "6c", 0.1537, 0.8463, 0.506], ["N", "6c", 0.4898, 0.5102, 0.7339]]}}, "values": {"formation_energy_eV_per_atom": -1.414, "energy_above_hull_meV_per_atom": 0, "cohesive_energy_eV_per_atom": 5.75, "band_gap_eV": 0.0, "states_at_fermi_level_per_eV_per_atom": 0.65, "unenhanced_sommerfeld_coefficient_mJ_per_K2_per_mol_of_atoms": 1.53, "density_g_per_cm3": 5.88, "volume_Å3_per_atom": 11.63, "magnetic_order": "antiferromagnetic", "kind_of_order_is_decided_in_this_method": false, "net_moment_μB_per_formula_unit": 0.0, "dimensions_of_bonding": 3, "is_polar": true, "nearest_neighbours_Å": {"Si–N": 1.7, "Yb–N": 2.28, "Eu–N": 2.87}, "neighbours": {"Eu": "12 N (3 at 2.87, 6 at 2.99 and 3 at 3.13 Å), 12 Si (6 at 3.44, 3 at 3.50 and 3 at 3.59 Å) and 4 Yb (1 at 3.57 and 3 at 3.69 Å) [EuN₁₂ anticuboctahedron]", "Yb": "6 N (3 at 2.28 and 3 at 2.29 Å), 12 Si (3 at 3.44 and 9 at 3.53 Å) and 4 Eu (1 at 3.57 and 3 at 3.69 Å) [YbN₆ octahedron]", "Si1": "4 N (3 at 1.70 and 1 at 1.86 Å) [SiN₄ tetrahedron]", "Si2": "4 N (3 at 1.71 and 1 at 1.94 Å) [SiN₄ tetrahedron, uneven bonds]", "N1": "4 Si (1 at 1.86 and 3 at 1.94 Å)", "N2 and N3": "2 Si at 1.70 to 1.71 Å (114 to 117° apart), 1 Yb at 2.28 to 2.29 Å and 2 Eu at 2.87 to 3.13 Å"}, "shortest_distances_of_other_pairs_Å": {"Si–Si": 2.87}, "lowest_mixture_of_other_formulas": [{"formula": "Eu2Si5N8", "space_group": "Pmn2_1", "share_of_atoms": 0.577, "formation_energy_eV_per_atom": -1.382}, {"formula": "Yb2SiN3", "space_group": "Cmce", "share_of_atoms": 0.231, "formation_energy_eV_per_atom": -1.574, "structure_is_by_analogy": true}, {"formula": "Si3N4", "space_group": "P6_3/m", "share_of_atoms": 0.179, "formation_energy_eV_per_atom": -1.283, "structure_is_from": "the Materials Project"}, {"formula": "N2", "space_group": "Pa-3", "share_of_atoms": 0.013, "formation_energy_eV_per_atom": -0.016, "structure_is_from": "the Materials Project"}], "energy_above_that_mixture_meV_per_atom": -23}, "measured": ["Measured at an unlisted temperature: a = 5.982 Å and c = 9.745 Å (Huppertz and Schnick, Acta Crystallographica C, 1997; COD 2006836). The relaxed volume is 0.2% larger. In the measured cell, the relaxed fractional coordinates put every atom within 0.06 Å of its measured place.", "Measured: volume 11.62 Å³/atom (293 K, diffraction)."], "notes_on_the_results": {"notes": ["Through its 12 N, Eu shares faces with 4 Yb, edges with 12 Si, and corners with 12 Eu. Through its 6 N, Yb shares faces with 4 Eu, and corners with 12 Si. Through its 4 N, each Si shares edges with 3 Eu, and corners with 3 Yb and 6 Si (Si–N–Si 106 to 117°).", "The formation energy is relative to distorted bcc Eu (antiferromagnetic in r²SCAN), fcc Yb, diamond Si and N₂ molecules.", "The relaxed crystal is itself among the listed phases, one from the Materials Project, and the Materials Project or the COD lists a sample in its space group.", "The magnetic order is undecided, since the lowest states are too close to rank with confidence.", "Its orbitals stay ordered only under a strain of 1.5%, more than they cause, so that was kept, and its energy is a little above its minimum.", "The starting structure's symmetry leaves electrons in a partly filled degenerate level, so strains that split it were tried too, and led to this state.", "A distortion to a lower symmetry shifts atoms by up to 0.01 Å, which is averaged out in the structure that is given. Before that averaging, Eu has 12 N at 2.87 to 3.14 Å.", "Its Fermi level lies about 0.1 eV below a gap of about 1.8 eV, with 2 holes between them for every 26 atoms. r²SCAN puts europium's filled 4f states too high, which often closes a gap. In that functional the crystal's electrons nearly fill whole bands, so the real one may well be a semiconductor.", "Its bands and formation energy have no values with spin–orbit coupling, since the run with it ended with other moments than the run without, which may or may not be the coupling's doing. Those runs have no gap, with the coupling or without it."]}, "run_times": {"relaxation_and_ground_state": ["r²SCAN single point, 2 runs (26 atoms, spin-polarised): 57 s (48 k-points) and 57 s (75 k-points, light settings) on 4 vCPUs (AMD EPYC).", "r²SCAN single point, 23 runs (spin-polarised): from 40 s (26 atoms, 196 k-points, light settings) to 15 min (52 atoms, 96 k-points, light settings) on 16 vCPUs (AMD EPYC), summing to 1.8 h.", "r²SCAN single point, 6 runs (spin-polarised): from 10 min (26 atoms, 336 k-points) to 44 min (52 atoms, 160 k-points) on 32 vCPUs (AMD EPYC), summing to 2.1 h.", "r²SCAN relaxation, 3 runs (26 atoms, spin-polarised): from 4.7 min (196 k-points, 8 steps) to 13 min (120 k-points, 15 steps) on 16 vCPUs (AMD EPYC), summing to 22 min.", "r²SCAN relaxation, 4 runs (spin-polarised): from 22 min (26 atoms, 120 k-points, 14 steps) to 88 min (52 atoms, 160 k-points, 6 steps) on 32 vCPUs (AMD EPYC), summing to 2.8 h.", "r²SCAN relaxation, with its SCF unconverged, 6 runs (spin-polarised): from 3.1 min (26 atoms, 120 k-points) to 14 min (52 atoms, 160 k-points) on 16 vCPUs (AMD EPYC), summing to 46 min.", "r²SCAN relaxation, with its SCF unconverged (26 atoms, 128 k-points, spin-polarised, 12 steps): 28 min on 32 vCPUs (AMD EPYC).", "r²SCAN single point, with its SCF unconverged, 6 runs (spin-polarised): from 8.3 min (26 atoms, 336 k-points) to 15 min (52 atoms, 160 k-points) on 16 vCPUs (AMD EPYC), summing to 63 min.", "r²SCAN single point with band energies, with its SCF unconverged (26 atoms, 336 k-points, bands at 218 k-points, spin-polarised): 7.5 min on 16 vCPUs (AMD EPYC).", "r²SCAN single point with band energies (26 atoms, 336 k-points, bands at 218 k-points, spin-polarised): 14 min on 32 vCPUs (AMD EPYC).", "r²SCAN single point with density of states (26 atoms, 75 k-points, 600-point k-mesh for the density of states, spin-polarised): 6.1 min on 16 vCPUs (AMD EPYC).", "r²SCAN+SOC single point with density of states (26 atoms, 75 k-points, 600-point k-mesh for the density of states): 81 min on 16 vCPUs (AMD EPYC).", "Together these used 268 vCPU-hours."]}}